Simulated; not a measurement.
{"material": "amorphous Al₀.₆La₀.₄O₁.₅ on Ge", "family": "amorphous insulators on silicon, germanium and other cubic channels", "design": {"channel": "Ge", "host": "Al", "guest": "La", "share": 0.4, "nitrogen": 0}, "what": "one periodic stack of amorphous Al₀.₆La₀.₄O₁.₅ and Ge(001), with two interfaces", "formula": "Al31La21Ge88O94", "method": "A stack is periodic, with two abrupt interfaces on Ge(001), and has no native oxide, interlayer, hydrogen or fixed charge. The insulator has just enough extra anions to take the electrons of the faces' cut bonds. The insulator was melted and quenched between the faces by the learned potential PET-MAD, with every mass set to 25 u, under restraints that keep the channel whole, its back bonds free of anions, the anions apart and the film unpolarised. Then r²SCAN relaxed it for up to about eight steps at one k-point, with the channel's inner planes held, and lined up the two sides by the potentials at their atoms. The insulator's edges are medians over 6 cells of the glass alone, which PET-MAD quenched and r²SCAN relaxed. They are from PBE0 with 1/ε∞ of exact exchange, in one snapshot of PET-MAD's zero-point and 300 K vibrations. The channel's edges are HSE06's at r²SCAN's lattice, with the valence edge raised as spin–orbit coupling raises r²SCAN's. The code is our DFT code, but for the channel's lattice and spin–orbit shift and the glass's ε∞, which are VASP's.", "check_against_measurements": {"summary": "This method failed its check, against internal photoemission from one group on 12 channels and photoemission from seven groups on silicon. Between channels, a change in the insulator's conduction edge over the channel's valence edge was 0.68 eV off (root mean square), where 0.5 was allowed and predicting no change gives 0.70. A change of insulator was 0.69 eV off for electrons, against 0.64, and 0.87 for holes, against 0.92. Without silica, both were about twice as far off as predicting no change. Against internal photoemission, the conduction edges of insulators other than silica lay 0.5 eV too low on silicon, on average, and 0.5 eV too high on germanium. Barriers for holes were 0.7 eV too high on average, and Al₂O₃'s and HfO₂'s on silicon 0.9 to 2.3 eV too high. Nine of the alloy channels weren't compared, SiGe among them. The channel's gap, which the barrier for electrons subtracts, is unchecked, as are the density, the permittivity and the bonds.", "properties": {}}, "caveats": ["The potential feels no long-range field, and it sets where the ions near the interface end up, and so the interface's dipole. Melting eight pairs again in r²SCAN moved their mean barriers by up to 0.7 eV, and the standard errors leave that out.", "A stack has a gap if r²SCAN gives it over 0.3 eV at its one k-point. The others are averaged in, and the mean is unsound if they are the majority.", "By our own rule, a cell is partly crystallised if its cations' strongest Bragg peak is over half a perfect crystal's. Glassy ones have 0.15 to 0.4 of it, and some lie between.", "The hybrid's gaps of these glasses can miss those of real films by about 2 eV either way. Silica's is 9.9 eV against a measured 8.9 (Afanas'ev and Stesmans, 2000)."], "against_photoemission": "This very pair wasn't compared. In the check's Al₂O₃ on Ge, the insulator's conduction edge over the channel's valence edge is 0.58 eV above one group's measured value, and the barrier for holes is 0.48 eV above what follows from that group's gap of the insulator. This design may miss by another amount.", "this_stack": {"electron_barrier_ev": 3.398, "hole_barrier_ev": 2.308, "r2scan_gap_at_one_k_point_ev": 0.894}, "mean_of_all_stacks": {"electron_barrier_ev": 2.874, "hole_barrier_ev": 2.834, "percent_with_a_gap": 90.0}, "partly_crystallised": false, "strongest_bragg_peak_of_the_cations": 0.154, "mean_atom_of_the_channel_faces": {"bonds_to_insulator_anions": 2.0, "bonds_to_insulator_cations": 0.0, "bonds_along_the_face": 0.0, "share_with_under_four_bonds": 0.0}, "largest_force_left_ev_angstrom": 0.086, "quench_ps": 13.8, "structure_from_learned_potential": {"lattice_angstrom": [[11.361, 0.0, 0.0], [0.0, 11.361, 0.0], [0.0, 0.0, 32.095]], "sites_fractional": [["Ge", 0.9945, 0.9916, 0.4323], ["Ge", 0.276, 0.2879, 0.4509], ["Ge", 0.0316, 0.4947, 0.4431], ["Ge", 0.231, 0.7173, 0.4403], ["Ge", 0.5261, 0.0153, 0.4473], ["Ge", 0.7515, 0.2064, 0.4449], ["Ge", 0.5107, 0.49, 0.4431], ["Ge", 0.7911, 0.7931, 0.4389], ["Ge", 0.1446, 0.3751, 0.3959], ["Ge", 0.3787, 0.1309, 0.4065], ["Ge", 0.1325, 0.8668, 0.3963], ["Ge", 0.3864, 0.621, 0.3985], ["Ge", 0.644, 0.3646, 0.403], ["Ge", 0.8736, 0.1182, 0.3907], ["Ge", 0.6356, 0.8844, 0.397], ["Ge", 0.8854, 0.6215, 0.4037], ["Ge", 0.0051, 0.254, 0.3542], ["Ge", 0.2569, 0.0048, 0.3571], ["Ge", 0.0002, 0.7459, 0.3545], ["Ge", 0.2584, 0.5049, 0.3525], ["Ge", 0.5031, 0.2506, 0.3577], ["Ge", 0.7473, 0.0011, 0.3491], ["Ge", 0.5048, 0.7548, 0.3556], ["Ge", 0.7552, 0.502, 0.3574], ["Ge", 0.125, 0.125, 0.3097], ["Ge", 0.375, 0.375, 0.3097], ["Ge", 0.125, 0.625, 0.3097], ["Ge", 0.375, 0.875, 0.3097], ["Ge", 0.625, 0.125, 0.3097], ["Ge", 0.875, 0.375, 0.3097], ["Ge", 0.625, 0.625, 0.3097], ["Ge", 0.875, 0.875, 0.3097], ["Ge", 0.0, 0.0, 0.2655], ["Ge", 0.25, 0.25, 0.2655], ["Ge", 0.0, 0.5, 0.2655], ["Ge", 0.25, 0.75, 0.2655], ["Ge", 0.5, 0.0, 0.2655], ["Ge", 0.75, 0.25, 0.2655], ["Ge", 0.5, 0.5, 0.2655], ["Ge", 0.75, 0.75, 0.2655], ["Ge", 0.125, 0.375, 0.2212], ["Ge", 0.375, 0.125, 0.2212], ["Ge", 0.125, 0.875, 0.2212], ["Ge", 0.375, 0.625, 0.2212], ["Ge", 0.625, 0.375, 0.2212], ["Ge", 0.875, 0.125, 0.2212], ["Ge", 0.625, 0.875, 0.2212], ["Ge", 0.875, 0.625, 0.2212], ["Ge", 0.0, 0.25, 0.177], ["Ge", 0.25, 0.0, 0.177], ["Ge", 0.0, 0.75, 0.177], ["Ge", 0.25, 0.5, 0.177], ["Ge", 0.5, 0.25, 0.177], ["Ge", 0.75, 0.0, 0.177], ["Ge", 0.5, 0.75, 0.177], ["Ge", 0.75, 0.5, 0.177], ["Ge", 0.125, 0.125, 0.1327], ["Ge", 0.375, 0.375, 0.1327], ["Ge", 0.125, 0.625, 0.1327], ["Ge", 0.375, 0.875, 0.1327], ["Ge", 0.625, 0.125, 0.1327], ["Ge", 0.875, 0.375, 0.1327], ["Ge", 0.625, 0.625, 0.1327], ["Ge", 0.875, 0.875, 0.1327], ["Ge", 0.0021, 0.001, 0.0898], ["Ge", 0.2574, 0.2447, 0.0867], ["Ge", 0.9974, 0.5083, 0.0861], ["Ge", 0.2413, 0.7582, 0.087], ["Ge", 0.5028, 0.9961, 0.0893], ["Ge", 0.7463, 0.2561, 0.0901], ["Ge", 0.5002, 0.5006, 0.0852], ["Ge", 0.7506, 0.7429, 0.0852], ["Ge", 0.1313, 0.3802, 0.047], ["Ge", 0.3902, 0.117, 0.0418], ["Ge", 0.1173, 0.8873, 0.0402], ["Ge", 0.3711, 0.6366, 0.0445], ["Ge", 0.6334, 0.3726, 0.0401], ["Ge", 0.8787, 0.1331, 0.0513], ["Ge", 0.6195, 0.8693, 0.0433], ["Ge", 0.8761, 0.6301, 0.0342], ["Ge", 0.9937, 0.2649, 0.0072], ["Ge", 0.272, 0.9841, 0.9977], ["Ge", 0.9618, 0.8056, 0.9918], ["Ge", 0.257, 0.4988, 0.0024], ["Ge", 0.5563, 0.2027, 0.9987], ["Ge", 0.7573, 0.0034, 0.0104], ["Ge", 0.4757, 0.7679, 0.9953], ["Ge", 0.7799, 0.4661, 0.991], ["Al", 0.7626, 0.5853, 0.899], ["O", 0.4521, 0.4428, 0.8974], ["O", 0.5078, 0.7304, 0.9429], ["O", 0.6712, 0.8683, 0.747], ["La", 0.5677, 0.6853, 0.6195], ["Al", 0.7599, 0.8755, 0.7922], ["O", 0.0175, 0.6972, 0.775], ["O", 0.6425, 0.8318, 0.8323], ["Al", 0.8186, 0.232, 0.6269], ["O", 0.0742, 0.2931, 0.8955], ["Al", 0.433, 0.3859, 0.606], ["O", 0.9154, 0.5716, 0.8851], ["Al", 0.1739, 0.1673, 0.9252], ["O", 0.7147, 0.0749, 0.879], ["O", 0.4764, 0.9696, 0.4975], ["O", 0.4314, 0.2357, 0.8199], ["O", 0.637, 0.3704, 0.7373], ["O", 0.8555, 0.0927, 0.6464], ["O", 0.9582, 0.2999, 0.626], ["O", 0.8476, 0.198, 0.4887], ["Al", 0.2308, 0.7435, 0.6652], ["La", 0.8978, 0.1729, 0.9131], ["Al", 0.6418, 0.7345, 0.7167], ["Al", 0.1685, 0.4102, 0.9122], ["La", 0.377, 0.5416, 0.5301], ["O", 0.561, 0.0131, 0.6136], ["O", 0.0577, 0.1823, 0.9674], ["O", 0.5679, 0.5603, 0.4888], ["O", 0.4862, 0.7377, 0.5371], ["O", 0.0875, 0.4884, 0.6237], ["O", 0.3617, 0.3654, 0.739], ["O", 0.2557, 0.1308, 0.8775], ["O", 0.7872, 0.7385, 0.9091], ["O", 0.1928, 0.1712, 0.6188], ["O", 0.366, 0.1106, 0.682], ["La", 0.1231, 0.3154, 0.5782], ["O", 0.079, 0.3538, 0.7905], ["O", 0.2693, 0.3051, 0.9332], ["Al", 0.8754, 0.6491, 0.7566], ["O", 0.0964, 0.9716, 0.8257], ["La", 0.1235, 0.7899, 0.5501], ["O", 0.5112, 0.5063, 0.5832], ["O", 0.0477, 0.0441, 0.9032], ["O", 0.8604, 0.4831, 0.6784], ["O", 0.6659, 0.2603, 0.8269], ["O", 0.7251, 0.4977, 0.9412], ["Al", 0.4083, 0.3685, 0.9423], ["O", 0.9015, 0.1755, 0.8409], ["O", 0.2609, 0.1444, 0.769], ["O", 0.9093, 0.9115, 0.7808], ["O", 0.8, 0.7014, 0.7136], ["Al", 0.101, 0.919, 0.877], ["O", 0.3892, 0.4006, 0.4672], ["O", 0.5651, 0.8247, 0.6763], ["O", 0.4652, 0.2422, 0.5867], ["O", 0.0226, 0.7673, 0.9429], ["O", 0.6578, 0.5802, 0.8576], ["La", 0.103, 0.1665, 0.8263], ["O", 0.5378, 0.1642, 0.7593], ["O", 0.1305, 0.6101, 0.4638], ["La", 0.5375, 0.2324, 0.6881], ["O", 0.6291, 0.1253, 0.4679], ["Al", 0.3927, 0.8525, 0.5196], ["O", 0.1854, 0.8277, 0.7766], ["O", 0.1906, 0.2736, 0.4968], ["O", 0.3926, 0.9929, 0.8294], ["La", 0.2289, 0.2606, 0.696], ["O", 0.9027, 0.4997, 0.7667], ["La", 0.9347, 0.7227, 0.6557], ["Al", 0.0383, 0.8438, 0.8002], ["Al", 0.9801, 0.3752, 0.7481], ["O", 0.1075, 0.6879, 0.6966], ["O", 0.3441, 0.8498, 0.9816], ["Al", 0.4042, 0.1046, 0.7881], ["O", 0.4308, 0.6586, 0.853], ["O", 0.2308, 0.5776, 0.7787], ["O", 0.3972, 0.4401, 0.9894], ["Al", 0.6514, 0.682, 0.8135], ["La", 0.3983, 0.7995, 0.7946], ["O", 0.7808, 0.9952, 0.5469], ["La", 0.2418, 0.971, 0.7237], ["La", 0.3143, 0.6787, 0.9105], ["O", 0.9037, 0.8878, 0.4615], ["O", 0.2906, 0.7768, 0.4867], ["O", 0.0198, 0.7884, 0.859], ["O", 0.2051, 0.6128, 0.5535], ["La", 0.0357, 0.0234, 0.6318], ["O", 0.0861, 0.1012, 0.7013], ["O", 0.2469, 0.8668, 0.8868], ["O", 0.5948, 0.6067, 0.6834], ["La", 0.637, 0.8857, 0.903], ["Al", 0.7575, 0.1372, 0.8288], ["Al", 0.5994, 0.0117, 0.7477], ["O", 0.9662, 0.901, 0.6812], ["O", 0.3279, 0.632, 0.642], ["La", 0.0369, 0.5394, 0.8251], ["Al", 0.6254, 0.6935, 0.5161], ["Al", 0.9895, 0.4217, 0.6589], ["O", 0.9908, 0.3842, 0.479], ["O", 0.3122, 0.7377, 0.7189], ["Al", 0.3358, 0.997, 0.8814], ["O", 0.1911, 0.5263, 0.9519], ["O", 0.446, 0.969, 0.7546], ["Al", 0.7676, 0.378, 0.7054], ["Al", 0.5107, 0.5226, 0.8562], ["O", 0.4746, 0.0015, 0.906], ["O", 0.7194, 0.7238, 0.5585], ["O", 0.5064, 0.4468, 0.8089], ["O", 0.1993, 0.5041, 0.8702], ["La", 0.5278, 0.1875, 0.8792], ["O", 0.4194, 0.3823, 0.6598], ["O", 0.1347, 0.7219, 0.6177], ["O", 0.6854, 0.7746, 0.4768], ["O", 0.2983, 0.9048, 0.5582], ["O", 0.2921, 0.4328, 0.5873], ["Al", 0.1701, 0.6912, 0.7472], ["O", 0.72, 0.0381, 0.7888], ["O", 0.066, 0.1026, 0.4601], ["O", 0.8509, 0.9191, 0.9752], ["O", 0.9504, 0.8462, 0.5833], ["O", 0.7168, 0.2983, 0.6602], ["O", 0.2553, 0.0525, 0.9504], ["O", 0.5149, 0.2585, 0.9493], ["O", 0.884, 0.3478, 0.9767], ["Al", 0.8553, 0.1304, 0.54], ["Al", 0.2094, 0.5759, 0.6086], ["O", 0.67, 0.1004, 0.9771], ["La", 0.3503, 0.0356, 0.6164], ["O", 0.238, 0.9015, 0.6555], ["Al", 0.9391, 0.722, 0.8998], ["Al", 0.6435, 0.9441, 0.6544], ["Al", 0.5716, 0.3112, 0.7862], ["O", 0.8697, 0.2773, 0.7313], ["La", 0.4236, 0.5459, 0.7113], ["La", 0.5918, 0.1196, 0.5545], ["La", 0.3, 0.393, 0.8038], ["Al", 0.7968, 0.8579, 0.5744], ["O", 0.742, 0.8512, 0.6262], ["O", 0.005, 0.1687, 0.5421], ["O", 0.6581, 0.0475, 0.6967], ["O", 0.796, 0.7088, 0.7988], ["O", 0.5628, 0.6749, 0.767], ["O", 0.7675, 0.2148, 0.5744], ["Al", 0.0293, 0.2287, 0.4898], ["O", 0.0723, 0.3913, 0.7042], ["La", 0.8804, 0.0555, 0.7208]]}, "structure_after_r2scan": {"lattice_angstrom": [[11.361, 0.0, 0.0], [0.0, 11.361, 0.0], [0.0, 0.0, 32.095]], "sites_fractional": [["Ge", 0.9864, 0.9852, 0.4323], ["Ge", 0.2686, 0.2834, 0.4496], ["Ge", 0.0265, 0.4907, 0.4419], ["Ge", 0.224, 0.714, 0.44], ["Ge", 0.5206, 0.0117, 0.4463], ["Ge", 0.743, 0.2023, 0.4436], ["Ge", 0.5019, 0.4841, 0.4433], ["Ge", 0.7821, 0.7874, 0.4384], ["Ge", 0.1398, 0.3723, 0.3951], ["Ge", 0.3744, 0.1271, 0.4062], ["Ge", 0.1272, 0.864, 0.3963], ["Ge", 0.3821, 0.6186, 0.3993], ["Ge", 0.6383, 0.3636, 0.4031], ["Ge", 0.8693, 0.1145, 0.3907], ["Ge", 0.6314, 0.8815, 0.3966], ["Ge", 0.8805, 0.6186, 0.4038], ["Ge", 0.0018, 0.2507, 0.3537], ["Ge", 0.2531, 0.0016, 0.3564], ["Ge", 0.9967, 0.743, 0.3541], ["Ge", 0.256, 0.5027, 0.3522], ["Ge", 0.5, 0.248, 0.3573], ["Ge", 0.7438, 0.9981, 0.3486], ["Ge", 0.5012, 0.7515, 0.355], ["Ge", 0.7521, 0.4998, 0.3568], ["Ge", 0.125, 0.125, 0.3097], ["Ge", 0.375, 0.375, 0.3097], ["Ge", 0.125, 0.625, 0.3097], ["Ge", 0.375, 0.875, 0.3097], ["Ge", 0.625, 0.125, 0.3097], ["Ge", 0.875, 0.375, 0.3097], ["Ge", 0.625, 0.625, 0.3097], ["Ge", 0.875, 0.875, 0.3097], ["Ge", 0.0, 0.0, 0.2655], ["Ge", 0.25, 0.25, 0.2655], ["Ge", 0.0, 0.5, 0.2655], ["Ge", 0.25, 0.75, 0.2655], ["Ge", 0.5, 0.0, 0.2655], ["Ge", 0.75, 0.25, 0.2655], ["Ge", 0.5, 0.5, 0.2655], ["Ge", 0.75, 0.75, 0.2655], ["Ge", 0.125, 0.375, 0.2212], ["Ge", 0.375, 0.125, 0.2212], ["Ge", 0.125, 0.875, 0.2212], ["Ge", 0.375, 0.625, 0.2212], ["Ge", 0.625, 0.375, 0.2212], ["Ge", 0.875, 0.125, 0.2212], ["Ge", 0.625, 0.875, 0.2212], ["Ge", 0.875, 0.625, 0.2212], ["Ge", 0.0, 0.25, 0.177], ["Ge", 0.25, 0.0, 0.177], ["Ge", 0.0, 0.75, 0.177], ["Ge", 0.25, 0.5, 0.177], ["Ge", 0.5, 0.25, 0.177], ["Ge", 0.75, 0.0, 0.177], ["Ge", 0.5, 0.75, 0.177], ["Ge", 0.75, 0.5, 0.177], ["Ge", 0.125, 0.125, 0.1327], ["Ge", 0.375, 0.375, 0.1327], ["Ge", 0.125, 0.625, 0.1327], ["Ge", 0.375, 0.875, 0.1327], ["Ge", 0.625, 0.125, 0.1327], ["Ge", 0.875, 0.375, 0.1327], ["Ge", 0.625, 0.625, 0.1327], ["Ge", 0.875, 0.875, 0.1327], ["Ge", 0.001, 0.0013, 0.0906], ["Ge", 0.2563, 0.246, 0.0874], ["Ge", 0.9967, 0.5083, 0.087], ["Ge", 0.2413, 0.7575, 0.0875], ["Ge", 0.5006, 0.9969, 0.0895], ["Ge", 0.745, 0.2567, 0.0906], ["Ge", 0.4988, 0.4997, 0.0858], ["Ge", 0.7487, 0.7431, 0.0861], ["Ge", 0.1266, 0.3777, 0.0476], ["Ge", 0.3866, 0.1184, 0.042], ["Ge", 0.115, 0.8865, 0.0413], ["Ge", 0.3684, 0.6331, 0.0449], ["Ge", 0.6291, 0.3715, 0.0406], ["Ge", 0.8762, 0.1323, 0.0523], ["Ge", 0.6153, 0.8665, 0.0441], ["Ge", 0.8729, 0.6286, 0.0356], ["Ge", 0.9872, 0.2642, 0.0079], ["Ge", 0.2671, 0.985, 0.9996], ["Ge", 0.9593, 0.8026, 0.994], ["Ge", 0.2563, 0.4922, 0.0039], ["Ge", 0.553, 0.2026, 0.9989], ["Ge", 0.7537, 0.0015, 0.0131], ["Ge", 0.4683, 0.7665, 0.9962], ["Ge", 0.7743, 0.466, 0.9928], ["Al", 0.75, 0.5861, 0.9008], ["O", 0.4415, 0.4418, 0.8994], ["O", 0.4975, 0.7269, 0.9444], ["O", 0.6549, 0.8654, 0.7472], ["La", 0.5514, 0.6835, 0.6192], ["Al", 0.7464, 0.8726, 0.7916], ["O", 0.0053, 0.6953, 0.7761], ["O", 0.6255, 0.8271, 0.8317], ["Al", 0.8033, 0.2333, 0.6264], ["O", 0.0677, 0.2891, 0.8967], ["Al", 0.4158, 0.384, 0.6061], ["O", 0.9023, 0.5705, 0.8869], ["Al", 0.1625, 0.1632, 0.926], ["O", 0.7029, 0.0726, 0.8797], ["O", 0.4673, 0.9652, 0.4957], ["O", 0.418, 0.2363, 0.8193], ["O", 0.6217, 0.3688, 0.7379], ["O", 0.8419, 0.0946, 0.6456], ["O", 0.9406, 0.3047, 0.6256], ["O", 0.8369, 0.198, 0.4877], ["Al", 0.216, 0.7418, 0.6654], ["La", 0.8868, 0.1685, 0.9129], ["Al", 0.6278, 0.7325, 0.7163], ["Al", 0.1621, 0.4057, 0.9133], ["La", 0.3609, 0.5387, 0.5294], ["O", 0.5457, 0.012, 0.6135], ["O", 0.0477, 0.1812, 0.9682], ["O", 0.5563, 0.554, 0.4892], ["O", 0.4702, 0.734, 0.5349], ["O", 0.0746, 0.4877, 0.6254], ["O", 0.3533, 0.3604, 0.7398], ["O", 0.246, 0.1256, 0.8789], ["O", 0.7765, 0.7384, 0.9119], ["O", 0.1755, 0.1755, 0.619], ["O", 0.3494, 0.1098, 0.6821], ["La", 0.1039, 0.3184, 0.5781], ["O", 0.0649, 0.3524, 0.7917], ["O", 0.2615, 0.3002, 0.9348], ["Al", 0.863, 0.6476, 0.7571], ["O", 0.0813, 0.9699, 0.8267], ["La", 0.1119, 0.7913, 0.5511], ["O", 0.494, 0.5038, 0.5829], ["O", 0.0381, 0.0409, 0.9051], ["O", 0.846, 0.4818, 0.6802], ["O", 0.6532, 0.2567, 0.8269], ["O", 0.7155, 0.4991, 0.9439], ["Al", 0.4012, 0.3622, 0.9434], ["O", 0.8898, 0.1716, 0.8414], ["O", 0.2461, 0.1399, 0.7703], ["O", 0.8957, 0.9084, 0.7807], ["O", 0.7869, 0.7002, 0.7142], ["Al", 0.089, 0.9167, 0.8776], ["O", 0.3809, 0.3937, 0.4666], ["O", 0.5516, 0.8225, 0.6759], ["O", 0.4494, 0.2399, 0.5875], ["O", 0.0141, 0.7619, 0.9448], ["O", 0.6454, 0.5802, 0.8593], ["La", 0.0949, 0.165, 0.8269], ["O", 0.5254, 0.1607, 0.7598], ["O", 0.1263, 0.6043, 0.4626], ["La", 0.5225, 0.2315, 0.6888], ["O", 0.6199, 0.1238, 0.4666], ["Al", 0.3796, 0.8522, 0.5184], ["O", 0.1731, 0.8273, 0.7773], ["O", 0.1829, 0.2673, 0.4952], ["O", 0.3896, 0.9959, 0.8314], ["La", 0.2132, 0.2611, 0.6956], ["O", 0.8892, 0.4988, 0.7686], ["La", 0.9194, 0.723, 0.6559], ["Al", 0.0252, 0.8429, 0.8004], ["Al", 0.9647, 0.3741, 0.7493], ["O", 0.0926, 0.6883, 0.6974], ["O", 0.3381, 0.8501, 0.985], ["Al", 0.3911, 0.1028, 0.7883], ["O", 0.4192, 0.6554, 0.8542], ["O", 0.2204, 0.5778, 0.7784], ["O", 0.3928, 0.4251, 0.9923], ["Al", 0.6379, 0.677, 0.8133], ["La", 0.3876, 0.7989, 0.7946], ["O", 0.7676, 0.9956, 0.5466], ["La", 0.2271, 0.97, 0.7228], ["La", 0.301, 0.6741, 0.91], ["O", 0.8936, 0.8828, 0.461], ["O", 0.274, 0.7795, 0.4865], ["O", 0.0073, 0.7862, 0.8606], ["O", 0.1901, 0.611, 0.5534], ["La", 0.0215, 0.0234, 0.6316], ["O", 0.0709, 0.1017, 0.7018], ["O", 0.2353, 0.864, 0.887], ["O", 0.5812, 0.6047, 0.6832], ["La", 0.6219, 0.8805, 0.9014], ["Al", 0.7455, 0.1341, 0.8289], ["Al", 0.5857, 0.0095, 0.7479], ["O", 0.9517, 0.9015, 0.6813], ["O", 0.3129, 0.6305, 0.6422], ["La", 0.0223, 0.5384, 0.8264], ["Al", 0.6112, 0.6894, 0.5159], ["Al", 0.9744, 0.4221, 0.66], ["O", 0.9848, 0.3819, 0.4784], ["O", 0.2978, 0.7376, 0.7186], ["Al", 0.3259, 0.9926, 0.8824], ["O", 0.1901, 0.5204, 0.9539], ["O", 0.431, 0.9675, 0.7552], ["Al", 0.7521, 0.3764, 0.7058], ["Al", 0.4997, 0.5198, 0.8576], ["O", 0.4614, 0.9963, 0.9091], ["O", 0.7016, 0.7253, 0.5586], ["O", 0.4959, 0.4459, 0.8102], ["O", 0.1864, 0.5043, 0.8722], ["La", 0.5131, 0.1802, 0.8778], ["O", 0.4015, 0.3803, 0.6599], ["O", 0.1192, 0.7191, 0.6182], ["O", 0.6764, 0.7647, 0.476], ["O", 0.2884, 0.9064, 0.5576], ["O", 0.2757, 0.4314, 0.5873], ["Al", 0.1573, 0.6914, 0.7476], ["O", 0.7062, 0.0342, 0.7894], ["O", 0.0546, 0.0957, 0.4613], ["O", 0.8494, 0.9153, 0.9796], ["O", 0.9357, 0.8445, 0.5827], ["O", 0.702, 0.2981, 0.6603], ["O", 0.2435, 0.0497, 0.9524], ["O", 0.5108, 0.2532, 0.9492], ["O", 0.8773, 0.3491, 0.979], ["Al", 0.8417, 0.1311, 0.5393], ["Al", 0.195, 0.5746, 0.6085], ["O", 0.6679, 0.101, 0.9801], ["La", 0.3348, 0.0394, 0.6159], ["O", 0.2236, 0.8998, 0.6543], ["Al", 0.928, 0.7202, 0.9016], ["Al", 0.6285, 0.9424, 0.6541], ["Al", 0.5569, 0.3092, 0.7866], ["O", 0.8541, 0.2764, 0.7325], ["La", 0.409, 0.5436, 0.7114], ["La", 0.5783, 0.12, 0.5547], ["La", 0.2876, 0.3957, 0.8035], ["Al", 0.782, 0.8581, 0.5742], ["O", 0.7294, 0.8524, 0.6262], ["O", 0.9916, 0.1694, 0.5415], ["O", 0.6431, 0.045, 0.6965], ["O", 0.782, 0.7067, 0.799], ["O", 0.5484, 0.6711, 0.767], ["O", 0.7536, 0.2159, 0.5737], ["Al", 0.0204, 0.2255, 0.4891], ["O", 0.0563, 0.3902, 0.7053], ["La", 0.8653, 0.0551, 0.72]]}, "definitions": "The barrier for holes is the channel's valence edge less the insulator's, and that for electrons is the insulator's conduction edge less the channel's. By our own rule, the glass's valence edge passes over one filled level for every 20 anions, which in oxides usually puts it 0.2 to 0.7 eV under the highest, and with nitrogen can put it further. Its conduction edge passes over up to as many empty levels that are spread over fewer than ten atoms.", "run_times": ["r²SCAN and HSE06 on the channel's crystal in our DFT code (8 atoms): 44 s on 16 vCPUs (Intel Xeon).", "melt, quench and vibrations of the glass with PET-MAD, 6 runs (105 atoms): 1,071 to 1,302 s each on 4 vCPUs (Intel Xeon).", "r²SCAN relaxation of the glass in our DFT code, 6 runs (105 atoms): 210 to 512 s each on 16 vCPUs (AMD EPYC, Intel Xeon).", "levels of the glass in our DFT code, once with HSE06 and twice with dielectric-dependent PBE0, 6 runs (105 atoms): 208 to 375 s each on 16 vCPUs (AMD EPYC).", "melt and quench of the insulator on the channel with PET-MAD, 10 runs (234 atoms): 540 to 1,169 s each on 16 vCPUs (AMD EPYC, Intel Xeon).", "r²SCAN relaxation of the stack in our DFT code, 10 runs (234 atoms): 263 to 617 s each on 16 vCPUs (AMD EPYC, Intel Xeon)."]}